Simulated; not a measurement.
{"series": "Wet etching by H₂SO₄, with 3 further water molecules: Si–NHSiH₃, with NH₂ or OH on the centre", "what_changes": "the number of OH groups on the centre", "about": "These values are gathered from the members' own records, and the series may have further members that aren't given here. A pair of members is compared in the methods that have both. The methods disagree on it if two put it in opposite orders, each by more than any stated margin, and it's otherwise too close to tell if one is within that margin. Signs are counted likewise. A percentage is null where the mean size is within the margin. Agreement between methods doesn't show that they're right.", "quantities": [{"quantity": "the free-energy barrier at 25 °C, in kJ/mol, as the largest rise from the separate reactants, their complex or an intermediate", "methods_and_checks": ["Each cluster is a free molecule, whose name gives the bond that breaks after a dash, or as atoms 1 and 2 of its SMILES, and one step's rate isn't a film's etch rate. The functionals' values are def2-TZVPD single points by PySCF 2.15.1, in SMD water unless another continuum is named, on B3LYP-D4's structures, which a learned potential proposed, and with B3LYP-D4's vibrations. Any CCSD(T) is Psi4 1.11's DLPNO, with MP2's correction to the basis limit and ωB97M-V's solvation. The separate reactants are the cluster alone, and the etchant with its waters, each at 1 mol/L but for water, which is pure. Every method's barrier is along the path whose top is the lowest found by ωB97M-V, though it may start from a minimum beside that path, and every method's highest free energy is on that same path, which needn't be the lowest by the other methods. These calculations missed their check against measurements. ωB97M-V's barriers are 13 kJ/mol (17%) off on average for molecules in water, and order 49 of 53 clearly different pairs rightly, but its differences are about as far off as the measured ones are large. Against films' etch rates it's 27 kJ/mol (30%) off for Si, Ge and their compounds, and 44 (54%) too low for metals' oxides. It orders only 24 of 35 clear pairs of films rightly, and wrongly makes nitride faster than silica in dilute HF, and Ge slower than Si in H₂O₂.", "The etchant's parts start together, and the cost of bringing them together from a dilute bath is left out."]}, {"quantity": "the path's highest free energy above the separate reactants at 25 °C, in kJ/mol", "methods_and_checks": ["Each cluster is a free molecule, whose name gives the bond that breaks after a dash, or as atoms 1 and 2 of its SMILES, and one step's rate isn't a film's etch rate. The functionals' values are def2-TZVPD single points by PySCF 2.15.1, in SMD water unless another continuum is named, on B3LYP-D4's structures, which a learned potential proposed, and with B3LYP-D4's vibrations. Any CCSD(T) is Psi4 1.11's DLPNO, with MP2's correction to the basis limit and ωB97M-V's solvation. The separate reactants are the cluster alone, and the etchant with its waters, each at 1 mol/L but for water, which is pure. Every method's barrier is along the path whose top is the lowest found by ωB97M-V, though it may start from a minimum beside that path, and every method's highest free energy is on that same path, which needn't be the lowest by the other methods. These calculations missed their check against measurements. ωB97M-V's barriers are 13 kJ/mol (17%) off on average for molecules in water, and order 49 of 53 clearly different pairs rightly, but its differences are about as far off as the measured ones are large. Against films' etch rates it's 27 kJ/mol (30%) off for Si, Ge and their compounds, and 44 (54%) too low for metals' oxides. It orders only 24 of 35 clear pairs of films rightly, and wrongly makes nitride faster than silica in dilute HF, and Ge slower than Si in H₂O₂.", "The etchant's parts start together, and the cost of bringing them together from a dilute bath is left out."], "members": [{"member": "Si(NH₂)₃–NHSiH₃", "ωB97M-V": -33.8, "PBE0-D3(BJ)": -38.0, "r²SCAN-D4": -34.5, "LC-ωPBE-D3(BJ)": -41.5, "ωB97M-V in C-PCM": -33.8}, {"member": "Si(NH₂)₂(OH)–NHSiH₃", "ωB97M-V": -17.7, "PBE0-D3(BJ)": -24.0, "r²SCAN-D4": -25.8, "LC-ωPBE-D3(BJ)": -22.3, "ωB97M-V in C-PCM": -23.6}, {"member": "Si(OH)₃–NHSiH₃", "ωB97M-V": 29.0, "PBE0-D3(BJ)": 28.8, "r²SCAN-D4": 25.9, "LC-ωPBE-D3(BJ)": 29.6, "ωB97M-V in C-PCM": 23.0}], "agreement": {"margin": 4.0, "all methods": {"on_each_member's_sign": {"agree": 3, "disagree": 0}, "on_each_pair's_order": {"agree": 3, "disagree": 0}}, "PBE0-D3(BJ) against ωB97M-V": {"on_each_member's_sign": {"agree": 3, "disagree": 0}, "on_each_pair's_order": {"agree": 3, "disagree": 0}, "mean_difference": -3.57, "mean_absolute_difference_as_percent_of_the_mean_size": 13.3, "mean_absolute_difference_in_changes_between_members_as_percent_of_their_mean_size": 9.7}, "r²SCAN-D4 against ωB97M-V": {"on_each_member's_sign": {"agree": 3, "disagree": 0}, "on_each_pair's_order": {"agree": 3, "disagree": 0}, "mean_difference": -3.97, "mean_absolute_difference_as_percent_of_the_mean_size": 14.8, "mean_absolute_difference_in_changes_between_members_as_percent_of_their_mean_size": 11.8}, "LC-ωPBE-D3(BJ) against ωB97M-V": {"on_each_member's_sign": {"agree": 3, "disagree": 0}, "on_each_pair's_order": {"agree": 3, "disagree": 0}, "mean_difference": -3.9, "mean_absolute_difference_as_percent_of_the_mean_size": 16.0, "mean_absolute_difference_in_changes_between_members_as_percent_of_their_mean_size": 13.2}, "ωB97M-V in C-PCM against ωB97M-V": {"on_each_member's_sign": {"agree": 3, "disagree": 0}, "on_each_pair's_order": {"agree": 3, "disagree": 0}, "mean_difference": -3.97, "mean_absolute_difference_as_percent_of_the_mean_size": 14.8, "mean_absolute_difference_in_changes_between_members_as_percent_of_their_mean_size": 9.6}}}, {"quantity": "the free energy of the whole reaction with the neutral reagent, between separate molecules with no explicit water at 25 °C, in kJ/mol", "methods_and_checks": ["Each cluster is a free molecule, whose name gives the bond that breaks after a dash, or as atoms 1 and 2 of its SMILES, and one step's rate isn't a film's etch rate. The functionals' values are def2-TZVPD single points by PySCF 2.15.1, in SMD water unless another continuum is named, on B3LYP-D4's structures, which a learned potential proposed, and with B3LYP-D4's vibrations. Any CCSD(T) is Psi4 1.11's DLPNO, with MP2's correction to the basis limit and ωB97M-V's solvation. The separate reactants are the cluster alone, and the etchant with its waters, each at 1 mol/L but for water, which is pure.", "Against eight measured equilibria, ωB97M-V's net reactions are 28 kJ/mol (109%) too favourable for the four in which HF replaces a borate's OH, and 6 (47%) off on average for the rest."], "members": [{"member": "Si(NH₂)₃–NHSiH₃", "note": "The form of N[Si](N)(N)OS(=O)(=O)O that is used has NH₃(Si) and O(S) in place of the named form's NH₂(Si) and OH(S), since none was found that is clearly lower by ωB97M-V.", "ωB97M-V": -118.3, "PBE0-D3(BJ)": -118.1, "r²SCAN-D4": -121.5, "LC-ωPBE-D3(BJ)": -122.7, "CCSD(T)": -116.5, "ωB97M-V in C-PCM": -108.8}, {"member": "Si(NH₂)₂(OH)–NHSiH₃", "note": "The form of N[Si](N)(O)OS(=O)(=O)O that is used has NH₃(Si) and O(S) in place of the named form's NH₂(Si) and OH(S), since none was found that is clearly lower by ωB97M-V.", "ωB97M-V": -102.1, "PBE0-D3(BJ)": -103.0, "r²SCAN-D4": -107.0, "LC-ωPBE-D3(BJ)": -105.2, "CCSD(T)": -101.6, "ωB97M-V in C-PCM": -93.9}, {"member": "Si(OH)₃–NHSiH₃", "ωB97M-V": -23.0, "PBE0-D3(BJ)": -20.9, "r²SCAN-D4": -25.3, "LC-ωPBE-D3(BJ)": -20.6, "CCSD(T)": -23.3, "ωB97M-V in C-PCM": -27.2}], "agreement": {"margin": 4.0, "all methods": {"on_each_member's_sign": {"agree": 3, "disagree": 0}, "on_each_pair's_order": {"agree": 3, "disagree": 0}}, "PBE0-D3(BJ) against ωB97M-V": {"on_each_member's_sign": {"agree": 3, "disagree": 0}, "on_each_pair's_order": {"agree": 3, "disagree": 0}, "mean_difference": 0.467, "mean_absolute_difference_as_percent_of_the_mean_size": 1.3, "mean_absolute_difference_in_changes_between_members_as_percent_of_their_mean_size": 3.1}, "r²SCAN-D4 against ωB97M-V": {"on_each_member's_sign": {"agree": 3, "disagree": 0}, "on_each_pair's_order": {"agree": 3, "disagree": 0}, "mean_difference": -3.47, "mean_absolute_difference_as_percent_of_the_mean_size": 4.3, "mean_absolute_difference_in_changes_between_members_as_percent_of_their_mean_size": 2.7}, "LC-ωPBE-D3(BJ) against ωB97M-V": {"on_each_member's_sign": {"agree": 3, "disagree": 0}, "on_each_pair's_order": {"agree": 3, "disagree": 0}, "mean_difference": -1.7, "mean_absolute_difference_as_percent_of_the_mean_size": 4.1, "mean_absolute_difference_in_changes_between_members_as_percent_of_their_mean_size": 7.1}, "CCSD(T) against ωB97M-V": {"on_each_member's_sign": {"agree": 3, "disagree": 0}, "on_each_pair's_order": {"agree": 3, "disagree": 0}, "mean_difference": 0.667, "mean_absolute_difference_as_percent_of_the_mean_size": 1.1, "mean_absolute_difference_in_changes_between_members_as_percent_of_their_mean_size": 2.2}, "ωB97M-V in C-PCM against ωB97M-V": {"on_each_member's_sign": {"agree": 3, "disagree": 0}, "on_each_pair's_order": {"agree": 3, "disagree": 0}, "mean_difference": 4.5, "mean_absolute_difference_as_percent_of_the_mean_size": 9.0, "mean_absolute_difference_in_changes_between_members_as_percent_of_their_mean_size": 14.4}}}]}